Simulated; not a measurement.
{"formula": "Ti2CoRh", "space_group": "P4/mmm", "property": "plasma frequency and Fermi velocity", "method": {"name": "r²SCAN", "program": "The DFT code and BoltzTraP2 26.3.1", "known_error": "In our tests on 28 metals, its plasma frequencies missed the measured ones by 13% in the median and were mostly too high, most of all in the magnets Fe and FeSn, at 1.7 and 2.6 times the measured."}, "notes": ["BoltzTraP2 interpolated the bands from 432 irreducible k-points. The sums over the Fermi surface are at 300 K, without spin–orbit coupling. The plasma frequency is Drude's, unscreened. All electrons are taken to have one mean free path λ, which isn't calculated. Correlations that make electrons heavier are left out.", "These are the figures of the magnetic order that is given, and can change much with that order.", "The remaining notes are on the crystal's structure and ground state.", "r²SCAN can give a metal moments that are too large, or that the real one lacks, and can choose the wrong order."], "caution": "The crystal's structure or ground state is in some doubt; see the notes after the results.", "structure": {"cell": {"a": 3.001, "c": 6.24}, "sites": [["Ti", "2g", 0, 0, 0.2383], ["Co", "1c", 0.5, 0.5, 0], ["Rh", "1d", 0.5, 0.5, 0.5]], "relaxed_in": "r²SCAN", "starting_structure": "a calculated one from the Alexandria database"}, "values": {"plasma_frequency_eV": 3.5, "rms_fermi_velocity_1e5_m_per_s": 3.19, "resistivity_times_mean_free_path_1e-16_ohm_m2": 13.8, "lowest_plasma_frequency_eV": 2.44, "highest_plasma_frequency_eV": 3.93, "resistivity_times_mean_free_path_along_best_axis_1e-16_ohm_m2": 11.1, "resistivity_times_mean_free_path_along_worst_axis_1e-16_ohm_m2": 26.9}, "ground_state": {"method": "r²SCAN", "program": "dft", "energy_above_hull_meV_per_atom": 0, "magnetic_order": "antiferromagnetic"}, "notes_on_the_results": {"notes": ["The plasma frequency is 3.93 eV in the ab plane and 2.44 along c, with a root mean square of 3.50. On their own k-mesh, these sums have 0.65 states per eV and atom at the Fermi level.", "The resistivity times λ is 11.1 × 10⁻¹⁶ Ω m² in the ab plane and 26.9 along c, with a harmonic mean of 13.8.", "The remaining notes are on the crystal's structure and ground state.", "Against the structure on which the magnetic orders were first compared, the lowest one's relaxation strains the crystal by up to 2.0%."]}, "run_times": {"this_property": ["r²SCAN single point with band energies, 5 runs (8 atoms, 1,936 k-points, spin-polarised): from 23 s (bands at 84 k-points) to 37 s (bands at 320 k-points) on 16 vCPUs (AMD EPYC), summing to 2.5 min.", "BoltzTraP2, band interpolation and Boltzmann transport, 3 runs (8 atoms): from 4 s (14 bands, 84 irreducible k-points) to 7 s (16 bands, 432 irreducible k-points) on 4 vCPUs (AMD EPYC), summing to 17 s.", "Together these used 41 vCPU-minutes."]}}